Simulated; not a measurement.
{"formula": "Ti5CSb3", "space_group": "P6_3/mcm", "property": "optical response and colour of a metal", "method": {"name": "r²SCAN", "program": "dft", "known_error": "In our tests on 21 metals, its reflectance near 633 nm missed the measured one by 4 percentage points in the median, but by 19 to 28 in copper, TiN and AuAl₂, and in an earlier test by 38 in VN."}, "notes": ["The spectrum is that of independent particles, without local fields or spin–orbit coupling. The free electrons' damping isn't calculated, but taken as 0.1 eV. The transitions between bands are smeared by 0.1 eV, and their lifetimes, which would smooth peaks and dips, are left out.", "A reflectance is a flat surface's at normal incidence, and the colour is that of its mirror reflection in daylight. They and ε are means over polarisations. The film is free-standing and has that mean ε, and the sunlight is AM1.5G. The sphere is far smaller than the wavelength, and a value for a range is a mean over photon energy.", "The lowest plasmon is taken as the first energy at which ε₁ rises through zero with an ε₂ under 2, or under 5 if that zero is sharp. The strongest peak of energy loss can lie far higher. Over 8 eV ε₁ often grazes zero, so the plasmon can be many eV wide, and another zero could have counted. Its energy hasn't been tested against measurement."], "values": {"unscreened_plasma_energy_of_free_electrons_eV": 2.0, "least_unscreened_plasma_energy_over_polarisations_eV": 1.79, "polarisation_of_plasmon_and_onset": "along c", "lowest_plasmon_eV": 17.4, "interband_onset_eV": null, "reflectance_percent": {"450 nm": 47, "550 nm": 50, "633 nm": 50, "650 nm": 51}, "permittivity_at_633_nm": {"ε1": 5.4, "ε2": 20}, "interband_ε2": {"0.5 eV": 67, "0.75 eV": 40, "1 eV": 34, "1.25 eV": 26, "1.5 eV": 22, "2 eV": 20, "3 eV": 13, "5 eV": 11}, "colour_CIELAB": {"L*": 76, "a*": -1, "b*": 3, "C*": 3}, "sunlight_absorbed_by_an_opaque_piece_percent": 47, "daylight_through_a_10_nm_film_percent": 22, "width_of_hyperbolic_range_eV": 0.0, "absorption_of_a_small_sphere_in_water_um2_per_um3": {"400 to 700 nm": 13, "700 to 1350 nm": 5.3}, "mean_interband_ε2_from_800_to_2500_nm": 35}, "structure": {"cell": {"a": 7.97, "c": 5.507}, "sites": [["Ti", "4d", "1/3", "2/3", 0], ["Ti", "6g", 0.2116, 0, 0.25], ["C", "2b", 0, 0, 0], ["Sb", "6g", 0.5968, 0, 0.25]], "relaxed_in": "r²SCAN", "starting_structure": "a calculated one from the Alexandria database"}, "ground_state": {"method": "r²SCAN", "program": "dft", "energy_above_hull_meV_per_atom": 22, "magnetic_order": "none"}, "notes_on_the_results": {"notes": ["The free electrons' plasma energy is 2.00 eV (1.8 across c and 2.4 along c). The plasmon is given for light polarised along c, where the crystal conducts best. That polarisation's ε₁ first rises through zero at 0.89 eV, but with an ε₂ of 33 that is too damped to count as a plasmon. The lowest zero that is sharp, or has little loss, is the plasmon at 17.40 eV.", "For light polarised along c, the ε₂ of the transitions between bands is already over 1 at 0.3 eV, the lowest energy that is looked at, so no onset is given. A clear window, in which it stays under 1 just above the plasmon, is looked for only where the plasmon lies under 5 eV.", "At 633 nm, depending on the polarisation, it reflects 49% across c and 52% along c, a contrast of 3 points.", "The absorption of a small sphere of it in water has no strong, clear peak between 0.5 and 5 eV, but rises to 41 μm² per μm³ by 5 eV. The sphere's plasmon needs ε₁ near −3.5 and a small ε₂.", "From 2.39 eV to 3.46 eV, ε₁ is negative for one polarisation and positive for another, and that is the widest of several such stretches. But to count as hyperbolic it has to be larger in size than ε₂ in both, and no such range is 0.05 eV wide. Within that stretch it comes nearest at 2.96 eV, where ε is 5.2 + 12i across c and −5.6 + 15i along c."]}, "run_times": {"this_property": ["r²SCAN single point with independent-particle optics (18 atoms, 288 k-points, 251 bands, k·p interpolation between the k-points): 4.5 min on 4 vCPUs (Intel Xeon)."]}}